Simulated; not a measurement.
{"formula": "GdCuSnSe3", "space_group": "Cmcm", "property": "Bader charges", "method": {"name": "r²SCAN, with Bader's analysis of the density", "program": "our DFT code", "known_error": "In our tests on over 100 crystals, our DFT code's and VASP's mean charges of an element differed by 0.01 e in the median, and by about 0.3 e at most, in perchlorates, where our DFT code's match a calculation with all the electrons."}, "notes": ["A Bader charge is not an oxidation state: in a salt it's usually smaller, and in an alloy it also counts how the atoms share the space.", "Our own script averages the atoms' charges, and gives any maximum of the density on a bond between two like atoms of a non-metal or metalloid to those atoms.", "The values leave out spin–orbit coupling.", "The remaining notes are on the crystal's structure and ground state.", "The gap in r²SCAN is typically 20 to 30% too narrow, by our tests.", "r²SCAN can choose the wrong magnetic order, or give one to a crystal that really has none."], "values": {"mean_charges_e": {"Gd": 1.81, "Cu": 0.28, "Sn": 1.04, "Se": -1.04}, "mean_basin_volumes_Å3": {"Gd": 17.1, "Cu": 14.2, "Sn": 23.8, "Se": 29.9}}, "structure": {"cell": {"a": 4.034, "b": 13.444, "c": 10.69}, "sites": [["Gd", "4a", 0, 0, 0], ["Cu", "4c", 0, 0.472, 0.25], ["Sn", "4c", 0, 0.763, 0.25], ["Se", "4c", 0, 0.0821, 0.25], ["Se", "8f", 0, 0.3576, 0.0725]], "relaxed_in": "r²SCAN", "starting_structure": "a calculated one from the Open Quantum Materials Database"}, "ground_state": {"method": "r²SCAN", "program": "our DFT code", "energy_above_hull_meV_per_atom": 43, "magnetic_order": "antiferromagnetic"}, "run_times": {"this_property": ["Our DFT code, r²SCAN single point with Bader charges (12 atoms, 144 k-points, spin-polarised): 68 s on 16 vCPUs (Intel Xeon)."]}}